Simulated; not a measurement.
{"formula": "TiVCo", "space_group": "Cmcm", "property": "electric field gradients and quadrupole couplings", "method": {"name": "r²SCAN", "program": "dft", "known_error": "In our tests on 74 crystals, none a known magnet or with a U, 83 quadrupole couplings lay typically 10% from the measured ones, but small ones can be far off, and in four salts with nearly degenerate d orbitals Fe's Mössbauer splittings were mostly 1.6 to 3 times too large."}, "notes": ["The gradients are for atoms at rest. Vzz is the tensor's principal value of largest size. A coupling is the size of eQVzz/h, for the isotope's tabulated quadrupole moment Q (Stone, IAEA, INDC(NDS)-0833, 2021).", "The gradients are those of the magnetic state, whose order, uneven filling of the orbitals or slight distortion can give a site a gradient or an asymmetry that the structure's symmetry forbids. Where it makes a site's atoms differ, the largest is given. An NQR line leaves out the hyperfine field of that order, which would split it.", "The remaining notes are on the crystal's structure and ground state.", "r²SCAN puts the magnetic metals Cr, Fe and Co too low in energy beside many of their compounds, so one that has been made can seem unstable, most of all where that element is among its competing phases.", "r²SCAN can give a metal moments that are too large, or that the real one lacks, and can choose the wrong order."], "caution": "Some of these results are doubtful; see the notes after them.", "structure": {"cell": {"a": 2.954, "b": 13.075, "c": 4.135}, "sites": [["Ti", "4c", 0, 0.0817, 0.25], ["V", "4c", 0, 0.757, 0.25], ["Co", "4c", 0, 0.4127, 0.25]], "relaxed_in": "r²SCAN", "starting_structure": "a calculated one from the Alexandria database"}, "values": {"sites": {"Ti": {"Vzz_1e21_V_per_m2": -0.94, "asymmetry": 0.15, "isotope": "49Ti", "quadrupole_coupling_size_MHz": 5.6, "highest_NQR_line_MHz": 1.2}, "V": {"Vzz_1e21_V_per_m2": -1.69, "asymmetry": 0.66, "Vzz_axis": "along a", "isotope": "51V", "quadrupole_coupling_size_MHz": 2.12, "highest_NQR_line_MHz": 0.434}, "Co": {"Vzz_1e21_V_per_m2": 1.23, "asymmetry": 0.56, "isotope": "59Co", "quadrupole_coupling_size_MHz": 12.5, "highest_NQR_line_MHz": 2.6}}}, "ground_state": {"method": "r²SCAN", "program": "dft", "energy_above_hull_meV_per_atom": 43, "magnetic_order": "ferromagnetic"}, "notes_on_the_results": {"notes": ["By Löwdin's projections, V's d orbitals hold 4.03 electrons, and dxy + dx²−y² − (dxz + dyz)/2 − dz² is −0.02, with z along the axis of Vzz. These counts move charge from anions to cations, so they compare only between sites with like neighbours, and to about 0.03 electron. A positive imbalance makes Vzz more positive, but uneven p orbitals, which aren't counted, often outweigh it.", "At Ti and Co, a coarser mesh of k-points may change the gradient by up to a quarter, or by 0.04 × 10²¹ V/m² where it is small."]}, "run_times": {"this_property": ["r²SCAN single point with electric field gradients, 2 runs (6 atoms, spin-polarised): 46 s (2,352 k-points) and 90 s (4,900 k-points) on 16 vCPUs (AMD EPYC).", "r²SCAN single point (6 atoms, 1,120 k-points, spin-polarised): 93 s on 4 vCPUs (AMD EPYC).", "Together these used 42 vCPU-minutes."]}}